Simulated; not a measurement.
{"defect": "Si in place of Hf", "place": "3.1 Å from the electrode's outer plane at interface 1, in the monoclinic HfO₂", "stack": "monoclinic HfO₂(010) between TiN(001) electrodes", "series": ["Si in place of the oxide's cation, in a stack of monoclinic HfO₂(010) between TiN(001) electrodes, by its depth", "Impurities in place of the oxide's cation at interface 1, in a stack of monoclinic HfO₂(010) between TiN(001) electrodes, by the element", "Si in place of the oxide's cation at the interface, for monoclinic HfO₂ between electrodes, by the electrode"], "model": "The clean cell has 288 atoms and an area of 107 Å², with sides of 10.6 and 10.7 Å. It repeats the electrode and the oxide with no vacuum, so it's a shorted capacitor with two interfaces, whose outer planes of metal are 21.5 Å apart. The electrode is 5 atomic planes of rock-salt TiN(001). It's strained by +2.5% and −3.0% in the plane, to fit the oxide, which has r²SCAN's lattice. The oxide has its exact formula, with no further oxygen for the electrode. From interface 1 to 2, its planes of 8 cations have 12, 12, 16, 16, 16, 16, 13 and 11 O atoms before, between and after them. The electrode has drawn O outwards, so that the oxide's outer layers are rebuilt and have O vacancies of their own. The learned potential PET-MAD annealed its faces from 2200 K, with springs that kept the electrode whole and the layers from mixing. r²SCAN took the lowest of 3 such stacks, tried 14 local disturbances on it (none of the last round lowered it by over 0.06 eV), and relaxed its atoms and period. It is one model, and a real interface has many structures. ", "method": "Plane-wave PAW DFT, with waves that fade out about a cutoff of 510 eV and end at 561, a shifted 2×2×1 k-mesh and 0.2 eV of Gaussian smearing, extrapolated to none. The meta-GGA r²SCAN relaxed all the atoms. The screened hybrid HSE06, the meta-GGA LAK and the GGA PBEsol are single points on its structures. Each functional's last run had a search for lower electronic states, and a free spin unless a note says otherwise. A hybrid gives the oxide the widest gap of these, and is the least suited to the metal. The learned potential PET-MAD relaxed 15 starts at this site. r²SCAN relaxed 3 of the resulting forms. Before r²SCAN's lowest form was chosen, another learned potential relaxed 64 distortions of the best so far, and r²SCAN relaxed 3 of the new forms that it gave. The lattice is the clean stack's. Every formation energy includes r²SCAN's step to a 4×4×1 mesh, which is −0.04 eV. The oxide's band edges are its bulk's in the same functional, lined up by the potential at its inner atoms. The cell is neutral, so any charge on the defect comes from the electrodes, whose Fermi level sets it. Every value is for this cell's 9.4 × 10¹³ defects per cm², with no correction to a lone defect. Inside the oxide that density favours smaller charges, lowers a positive defect's levels and raises a negative one's. No value has vibrations or temperature.", "known_errors": "Against 10 measured barriers for electrons, in stacks with stoichiometric interfaces, HSE06 was 1.34 eV off on average (42% of their size), mostly too low. That failed our check, as it did no better between like cases than predicting no change. Against 8 measured barriers for electrons, in stacks with oxidised interfaces, HSE06 was 0.80 eV off on average (25% of their size), mostly too low. That failed our check, as it did no better between like cases than predicting no change. A defect's shift of the barrier had the measured sign in 9 of 9 cases in HSE06, as a median over sites, though 7 of those medians were under 0.1 eV. No formation energy or size of a shift was checked. Where this model's barriers differ from a real gate's, a defect inside the oxide can take another charge there, and its energy differs by about its charge times that. In r²SCAN, doubling the cell's area (at one k-point) lowered the formation energies of charged defects inside the oxide by 0.07 to 0.21 eV in HfO₂ (four cases, averaging 3.5% of their mean size) and by 0.4 to 0.5 eV in SiO₂ (three, 23%). It moved two in amorphous Al₂O₃ by −0.1 and +0.7 eV, the second of which had rebuilt the small cell's glass, and two at an interface by up to 0.06 eV. A harder search, from other random starts, agreed within 0.02 eV in 22 of 23 sampled cases, and lowered one O vacancy in a glass by 1.4 eV (23%). Both used only PET-MAD. Further starts from another learned potential lowered 5 of 50 cases by over 0.1 eV, by a median of 0.4 eV (19%) and up to 4.8, and the method says whether this case had those. No search annealed, so a lower form can still be missed, above all in a glass.", "notes": ["In r²SCAN O137 has left its site, 4.2 Å from the electrode's outer plane at interface 1, in the monoclinic HfO₂, for a place 1.7 Å away and 4.3 Å from the electrode's outer plane at interface 1, in the monoclinic HfO₂. So the values are of the defect together with that rearrangement.", "In r²SCAN the bonding also changed over 5 Å from the defect (Hf133–O145, Hf153–O174 and Hf153–O169), which is particular to this model, and the bands' shifts include that dipole. Atoms there moved by up to 1.6 Å, so in another cell the energy could differ by half an eV or more.", "The barrier's shift is this form's, and not the defect's in general. In r²SCAN another form, in which no atom has left its site, is 1.38 eV higher, and at this cell's density shifts it by −0.19 eV instead of +0.10.", "The clean oxide has filled states of its own in its gap, 0.6 eV under the Fermi level in r²SCAN."], "conventions": "A formation energy exchanges atoms with Si and hcp Hf. A solid element has its r²SCAN structure and no spin, and a hybrid's energy for a metal is a doubtful zero. Edges and peaks count from the Fermi level, and the near atoms' places from the defect, with z rising through the oxide from interface 1 to 2. The barrier runs from the Fermi level to the oxide's conduction edge. The bands' shift fades towards a far electrode because the two are shorted. The barrier's shift follows that of the bands back to the nearer interface, and a positive one raises the electrode's effective work function. A peak is one in the density of Kohn–Sham states on the oxide's atoms near the defect, between −5 and +2.8 eV, and isn't a charge transition level. An orbital of both spins that lay wholly on those atoms would count as two states.", "the_site_in_the_clean_stack_in_r²SCAN": [{"atom": "Hf136", "bonds_angstrom": ["O 1.96", "O 2.08", "O 2.11", "O 2.16", "O 2.21", "O 2.25", "O 2.78"], "bader_charge": 2.73}], "formation_energy_eV": {"HSE06": 2.03, "LAK": 1.88, "r²SCAN": 2.03, "PBEsol": 1.93}, "agreement_of_the_functionals": {"formation_energy": "the same sign in all, with a spread of 0.15 eV, or 8% of its mean size", "shift_of_the_barrier": "the same sign in all, with a spread of 0.02 eV, or 20% of its mean size"}, "relaxed_structure": {"r²SCAN": {"bonds_angstrom": {"Si289": {"O140": 1.61, "O128": 1.62, "O141": 1.65, "O146": 1.68}}, "new_bonds_between_host_atoms_angstrom": {"O123–Hf155": 1.96, "Hf132–O151": 2.28, "Hf133–O145": 2.25, "Hf134–O137": 2.13, "O137–Hf158": 2.13, "O138–Hf153": 2.03, "Hf153–O174": 2.35}, "broken_bonds_angstrom": {"Ti113–O123": 3.59, "Hf129–O137": 3.28, "Hf129–O141": 3.46, "O145–Hf155": 3.77, "Hf153–O169": 3.12}, "largest_move_of_a_host_atom_angstrom": {"within 5 Å": 1.74, "beyond": 1.64}, "near_atoms_angstrom": {"Si289": [0.0, 0.0, 0.0], "O140": [-1.14, -0.69, 0.91], "O128": [0.69, -1.06, -1.02], "O141": [0.96, 0.76, 1.11], "O146": [-0.75, 1.22, -0.86], "O151": [1.73, -1.93, 1.09], "Hf132": [0.69, -3.09, -0.58], "O124": [-3.02, -0.58, -1.1], "O126": [1.66, 2.62, -1.12], "Hf130": [-2.93, 1.35, -0.81], "Hf155": [2.71, -0.24, 1.96], "O138": [-1.1, 2.94, 1.29], "Hf134": [-0.08, 3.36, -0.55], "Hf156": [-2.5, -0.24, 2.31], "O144": [-1.27, -3.01, -1.04], "Ti118": [-0.69, 1.09, -3.2], "Hf158": [0.5, 2.27, 2.56]}}}, "other_minima_without_the_electronic_search": {"r²SCAN": [{"eV_higher": 0.03, "bonded_to": "four O"}, {"eV_higher": 0.49, "bonded_to": "four O"}, {"eV_higher": 0.66, "bonded_to": "four O"}, {"eV_higher": 1.38, "bonded_to": "five O"}]}, "electrons": {"HSE06": {"oxide_edges_nearest_the_defect_in_the_clean_stack_eV": {"valence": -4.67}, "those_edges_as_the_layer_of_defects_shifts_them_eV": {"valence": -4.54, "conduction": 1.14}, "peaks_that_it_adds_in_that_gap": "none found", "bader_electrons_gained_by_the_electrode": 0.07, "bader_charges": {"Si289": 3.31, "O140": -1.55, "O128": -1.54, "O141": -1.55, "O146": -1.57}, "their_changes_from_the_clean_stack": {"O140": -0.21, "O128": -0.21, "O141": -0.17, "O146": -0.16}, "spin_on_the_near_atoms_muB": 0.0, "shift_of_the_oxide's_bands_eV_by_distance_from_that_interface": {"5 Å": 0.13, "9 Å": 0.01, "11 Å": 0.01, "14 Å": -0.03, "17 Å": -0.02}}, "LAK": {"oxide_edges_nearest_the_defect_in_the_clean_stack_eV": {"valence": -3.98}, "those_edges_as_the_layer_of_defects_shifts_them_eV": {"valence": -3.82, "conduction": 0.99}, "peaks_that_it_adds_in_that_gap": "none found", "bader_electrons_gained_by_the_electrode": 0.04, "bader_charges": {"Si289": 3.35, "O140": -1.56, "O128": -1.55, "O141": -1.57, "O146": -1.58}, "their_changes_from_the_clean_stack": {"O140": -0.22, "O128": -0.22, "O141": -0.18, "O146": -0.17}, "spin_on_the_near_atoms_muB": 0.0, "shift_of_the_oxide's_bands_eV_by_distance_from_that_interface": {"5 Å": 0.16, "9 Å": 0.02, "11 Å": 0.01, "14 Å": -0.02, "17 Å": -0.02}}, "r²SCAN": {"oxide_edges_nearest_the_defect_in_the_clean_stack_eV": {"valence": -3.81}, "those_edges_as_the_layer_of_defects_shifts_them_eV": {"valence": -3.67, "conduction": 0.91}, "peaks_that_it_adds_in_that_gap": "none found", "bader_electrons_gained_by_the_electrode": 0.06, "bader_charges": {"Si289": 3.32, "O140": -1.54, "O128": -1.53, "O141": -1.55, "O146": -1.57}, "their_changes_from_the_clean_stack": {"O140": -0.23, "O128": -0.23, "O141": -0.18, "O146": -0.17}, "spin_on_the_near_atoms_muB": 0.0, "shift_of_the_oxide's_bands_eV_by_distance_from_that_interface": {"5 Å": 0.14, "9 Å": 0.01, "11 Å": 0.01, "14 Å": -0.02, "17 Å": -0.02}}, "PBEsol": {"oxide_edges_nearest_the_defect_in_the_clean_stack_eV": {"valence": -3.33}, "those_edges_as_the_layer_of_defects_shifts_them_eV": {"valence": -3.2}, "peaks_that_it_adds_in_that_gap": "none found", "bader_electrons_gained_by_the_electrode": 0.06, "bader_charges": {"Si289": 3.23, "O140": -1.49, "O128": -1.48, "O141": -1.5, "O146": -1.51}, "their_changes_from_the_clean_stack": {"O140": -0.24, "O128": -0.23, "O141": -0.19, "O146": -0.18}, "spin_on_the_near_atoms_muB": 0.0, "shift_of_the_oxide's_bands_eV_by_distance_from_that_interface": {"5 Å": 0.13, "9 Å": 0.01, "11 Å": 0.01, "14 Å": -0.02, "17 Å": -0.02}}}, "run_times": ["search of the defect's forms with the learned potential PET-MAD (288 atoms): 413 s on 16 vCPUs (AMD EPYC).", "relaxation with r²SCAN, 8 runs (288 atoms): 193 to 977 s each on 16 vCPUs (AMD EPYC, Intel Xeon).", "single point with r²SCAN, 4 runs (288 atoms): 371 to 1,141 s each on 32 vCPUs (AMD EPYC).", "relaxations with a learned potential, and not DFT (288 atoms): 12 s on one shared H100.", "single point with HSE06, 2 runs (288 atoms): 215 to 234 s each on one H200.", "single point with LAK, 2 runs (288 atoms): 1,003 to 1,144 s each on 32 vCPUs (AMD EPYC, Intel Xeon).", "single point with PBEsol, 2 runs (288 atoms): 452 to 745 s each on 32 vCPUs (AMD EPYC)."]}